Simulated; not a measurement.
{"formula": "C15H9F5N2O2", "space_group": "P-1", "property": "orbital make-up of the electronic states", "method": {"name": "r²SCAN+rVV10, with Löwdin's projections of the states", "program": "our DFT code", "known_error": "In our tests on 61 crystals, our DFT code and VASP agreed within 0.05 eV on a centre and 1 point on a share nine times in ten, but another choice of orbitals often changes a share by 10 to 60% of itself, and typically moves a centre by 0.1 eV, or by 0.3 for an early metal's d and 0.7 for a metal's p."}, "notes": ["Our DFT code projects the states on free atoms' orbitals, made orthogonal by Löwdin's method, and our own script averages over energy, so counts and shares are approximate.", "A shell's centre is the mean energy of the middle 80% of its filled states, over all its element's atoms, and its marks are the means around their 10% and 90% points. Its count includes its share of the bonds, so a formally empty shell has one too.", "Energies are from the valence-band top, and states are counted down to −12 eV. A shell may have gaps between its marks, so its centre is a mean and needn't be a level. Weight in a distant band can pull a mark far out, and the centre too.", "The shares of the highest filled and the lowest empty state are means over any states that are degenerate with them. Those within 0.3 eV can differ, since a flatter band nearby can outweigh that state.", "The rest of the states lies in shells that aren't named, such as most elements' outer s, or in no orbital, as between the atoms.", "The remaining notes are on the crystal's structure and ground state.", "In a crystal of molecules, the gap in r²SCAN+rVV10 was typically 35 to 45% narrower than by G₀W₀ in our tests."], "caution": "Some of these results are doubtful; see the notes after them.", "structure": {"cell": {"a": 6.002, "b": 6.95, "c": 15.426, "alpha": 93.54, "beta": 96.28, "gamma": 92.44}, "sites": [["C", "2i", 0.0328, 0.2449, 0.3035], ["C", "2i", 0.0409, 0.7574, 0.3617], ["C", "2i", 0.0582, 0.2507, 0.2147], ["C", "2i", 0.0643, 0.7628, 0.2732], ["C", "2i", 0.1263, 0.8252, 0.8538], ["C", "2i", 0.2016, 0.3089, 0.3685], ["C", "2i", 0.1879, 0.7609, 0.0873], ["C", "2i", 0.2203, 0.808, 0.4252], ["C", "2i", 0.2663, 0.3227, 0.1952], ["C", "2i", 0.2725, 0.8196, 0.2481], ["C", "2i", 0.2866, 0.8119, 0.0043], ["C", "2i", 0.4054, 0.3806, 0.3466], ["C", "2i", 0.4274, 0.8631, 0.3993], ["C", "2i", 0.4368, 0.3882, 0.2592], ["C", "2i", 0.454, 0.8687, 0.3114], ["H", "2i", 0.076, 0.274, 0.7758], ["H", "2i", 0.048, 0.6132, 0.9342], ["H", "2i", 0.1205, 0.288, 0.6189], ["H", "2i", 0.1991, 0.8022, 0.4938], ["H", "2i", 0.3072, 0.9686, 0.0029], ["H", "2i", 0.3856, 0.089, 0.7095], ["H", "2i", 0.4545, 0.7546, 0.0052], ["H", "2i", 0.4619, 0.9064, 0.1528], ["H", "2i", 0.4295, 0.1006, 0.5524], ["O", "2i", 0.0133, 0.6613, 0.085], ["O", "2i", 0.2538, 0.9622, 0.841], ["N", "2i", 0.1383, 0.7384, 0.9291], ["N", "2i", 0.3135, 0.8353, 0.1606], ["F", "2i", 0.1599, 0.8177, 0.6703], ["F", "2i", 0.1674, 0.3058, 0.4522], ["F", "2i", 0.3124, 0.329, 0.1123], ["F", "2i", 0.3706, 0.5382, 0.7632], ["F", "2i", 0.4325, 0.5586, 0.5914]], "relaxed_in": "r²SCAN+rVV10", "starting_structure": "a measured one from the Crystallography Open Database"}, "values": {"filled_shells": {"C 2p": {"electrons_per_atom": 2.5, "centre_eV": -5.28, "lower_mark_eV": -9.7, "upper_mark_eV": -0.8}, "H 1s": {"electrons_per_atom": 0.6, "centre_eV": -6.0, "lower_mark_eV": -9.9, "upper_mark_eV": -2.8}, "O 2p": {"electrons_per_atom": 4.7, "centre_eV": -3.27, "lower_mark_eV": -7.0, "upper_mark_eV": -0.9}, "N 2p": {"electrons_per_atom": 3.7, "centre_eV": -5.72, "lower_mark_eV": -10.3, "upper_mark_eV": -0.9}, "F 2p": {"electrons_per_atom": 5.2, "centre_eV": -6.56, "lower_mark_eV": -9.6, "upper_mark_eV": -3.8}}, "shares_within_0.3_eV_of_the_valence_band_top_percent": {"C 2p": 69, "N 2p": 19, "O 2p": 9, "F 2p": 1, "H 1s": 1, "the rest": 1}, "shares_within_0.3_eV_of_the_conduction_band_bottom_percent": {"C 2p": 74, "O 2p": 9, "N 2p": 7, "F 2p": 5, "H 1s": 1, "the rest": 4}, "shares_of_the_highest_filled_state_percent": {"C 2p": 68, "N 2p": 20, "O 2p": 10, "H 1s": 1, "F 2p": 1, "the rest": 1}, "shares_of_the_lowest_empty_state_percent": {"C 2p": 74, "O 2p": 8, "N 2p": 7, "F 2p": 5, "H 1s": 1, "the rest": 4}}, "ground_state": {"method": "r²SCAN+rVV10", "program": "our DFT code", "energy_above_hull_meV_per_atom": 313, "magnetic_order": "none"}, "notes_on_the_results": {"notes": ["What a shell has below the lowest energy that is counted, as in the 2s bands of N, O and F, is left out, so its count can be short. That limit may run through a band here, so the marks and centres of N 2p may depend on it.", "The remaining notes are on the crystal's structure and ground state.", "Its volume ends 8% smaller than in the measured structure from which it began. The calculation leaves out thermal and zero-point expansion."]}, "run_times": {"this_property": ["Our DFT code, r²SCAN+rVV10 single point with density of states (66 atoms, 60 k-points, 320-point k-mesh for the density of states): 6.3 min on 16 vCPUs (Intel Xeon)."]}}